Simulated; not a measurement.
{"material": "amorphous SiO₂/largely crystalline HfO₂ with an oxide layer of 50% Bi and 50% Rb", "family": "dipole layers between amorphous silica and largely crystalline hafnia", "design": {"dopant": "Rb", "codopant": "Bi", "share": 50}, "added_cations_1e14_per_cm2": {"Bi": 3.63, "Rb": 3.63}, "method": "Learned potentials made this structure. NEP89 quenched the two films, and PET-MAD relaxed them, and then, with every mass set to 25 u, melted the middle of the stack at 5000 K, held it at 3200 K for 4.5 ps, cooled it to 1400 K in 9 ps and then to 100 K, and relaxed it. r²SCAN at 500 eV (PAW, Γ point, dipole correction) then relaxed it for up to 12 steps, towards 0.12 eV/Å. Atoms tagged 0 stayed where the potentials put them, and those tagged 2 moved as one body. The undoped stacks' and crystalline oxides' values were calculated beforehand in the DFT code, with the same PAW files. A threshold shift is the vacuum step of a blank, which is the same stack with a layer of HfO₂, less this stack's.", "check_against_measurements": "This method missed its check: for six elements, differences between mean shifts were 0.32 V off, where 0.25 was allowed and predicting no change gives 0.44. That supports a large change's direction, and not its size. The other quantities are unchecked. No measured shift was compared for Bi. No measured shift was compared for Rb.", "limits": "There is no silicon channel, gate metal or fixed charge, and the layer was put at the interface by hand. The potentials have no explicit long-range electrostatics. PET-MAD's energies favour large dipoles more than r²SCAN's do, so it probably exaggerates differences between layers. The slab's free faces can set its gap. The melt's height is fixed by an assumed volume for each oxide, which the added thickness mostly repeats.", "note": "This is one small glass. Its step scatters from glass to glass by 0.6 to 1.2 V, depending on the layer, so only the mean of many is a prediction. A state's shares are as the DFT code divides it among the atoms, and another division would give other shares.", "zero_of_the_shifts": "The blank only adds HfO₂ to HfO₂, which should shift nothing, yet its vacuum step lies 0.26 ± 0.05 V from that of the stack with no layer, for an unknown cause. So the zero of these shifts is unsure by about that much, and those from the blank were mostly more negative than the measured ones.", "threshold_shift_of_all_cells_V": {"mean": -1.422, "standard_error": 0.084, "cells": 125, "mean_from_the_stack_with_no_layer": -1.171}, "r2SCAN": {"vacuum_step_hafnia_less_silica_eV": -0.13, "slab_gap_eV": 3.847, "highest_filled_state_shares": {"O": 0.93, "Si": 0.03, "Hf": 0.01, "Rb": 0.01, "Bi": 0.02}, "lowest_empty_state_shares": {"O": 0.4, "Si": 0.01, "Hf": 0.08, "Rb": 0.1, "Bi": 0.41}, "threshold_shift_V": -1.815, "largest_force_left_eV_per_angstrom": 0.08, "dopants": {"Bi": {"effective_coordination_number": 3.49, "oxygen_bond_angstrom": 2.165, "share_of_its_oxygens_on_Si": 0.46, "share_of_its_oxygens_on_Hf": 0.54}, "Rb": {"effective_coordination_number": 5.58, "oxygen_bond_angstrom": 2.927, "share_of_its_oxygens_on_Si": 0.75, "share_of_its_oxygens_on_Hf": 0.29}}, "Si_O_Si_bridges": 42, "oxygens_on_one_Si": 12, "O_O_bonds": 0}, "structure_from_the_learned_potentials": {"cell_angstrom": [10.5, 10.5, 30.0], "elements": "O O O O O Si Si O Si Si Si Si O O O O O O Si O O O Si O Si Si O Si Si O O O O O O Si O O O O Si O O O O Si Si Si O O O Si Si Si O O O O O O O Si O O O Si O O Si Si O O Hf Hf O Hf Hf O Hf O O O O O Hf O O O O Hf O O Hf Hf Hf Hf Hf O Hf O O Hf Hf O O O O O O O O Hf O O Hf O Hf O O O O O Hf O O Hf O O O O O Hf O O O O Hf O Hf O O O Hf O O O Rb O O Bi Bi O O Bi Rb Rb O Rb Bi O", "tags": "1110001010101101001111000100110001011100111010110101001111011100011100002121211222111211111221211111222121112222222222212111111221222111211212221111111111111111", "positions_angstrom": [[7.714, 0.099, 10.611], [1.244, 7.874, 9.662], [8.854, 8.945, 12.482], [3.056, 2.138, 5.548], [9.836, 2.84, 7.84], [6.588, 8.017, 8.797], [6.928, 3.478, 11.221], [6.633, 6.939, 7.593], [2.799, 8.245, 9.591], [5.746, 5.693, 7.105], [2.899, 5.59, 12.354], [9.728, 3.36, 6.286], [9.357, 1.044, 12.311], [4.677, 1.369, 14.864], [7.892, 8.933, 8.643], [0.28, 3.225, 12.221], [4.562, 0.267, 6.715], [6.863, 2.815, 7.781], [5.959, 6.371, 11.558], [1.737, 1.824, 13.973], [5.765, 2.868, 10.132], [6.871, 5.069, 11.091], [1.737, 2.535, 6.381], [1.404, 1.349, 7.458], [3.181, 6.99, 6.961], [0.759, 6.427, 10.168], [0.522, 5.616, 8.79], [4.098, 9.515, 7.582], [10.115, 8.523, 11.551], [6.236, 7.363, 10.236], [2.936, 9.624, 8.733], [5.341, 8.984, 8.471], [10.031, 4.957, 6.411], [8.473, 3.049, 10.823], [1.696, 6.51, 6.56], [9.805, 2.269, 11.346], [3.305, 8.363, 11.129], [0.426, 7.771, 14.91], [3.284, 7.019, 8.595], [5.412, 4.876, 8.466], [1.294, 3.306, 13.54], [0.238, 1.814, 10.029], [6.435, 6.951, 12.921], [1.871, 3.975, 7.15], [0.534, 4.087, 14.715], [6.883, 3.196, 6.186], [2.57, 9.367, 12.265], [3.422, 4.171, 17.142], [3.531, 8.483, 6.459], [2.476, 6.548, 13.588], [0.426, 2.668, 5.426], [2.022, 7.748, 14.631], [5.512, 3.273, 8.581], [0.095, 1.511, 8.413], [10.025, 6.907, 11.154], [9.963, 9.429, 10.242], [1.84, 5.661, 11.087], [0.997, 8.931, 12.23], [6.562, 4.777, 6.056], [2.641, 4.069, 12.924], [6.935, 0.081, 13.216], [8.714, 10.012, 9.452], [9.449, 0.382, 8.315], [4.343, 6.039, 6.381], [8.344, 2.953, 5.578], [8.161, 10.417, 12.213], [4.374, 5.768, 11.709], [9.205, 1.748, 20.27], [0.892, 5.282, 7.251], [4.426, 1.811, 6.339], [4.299, 2.592, 7.762], [5.72, 2.302, 5.491], [7.52, 1.798, 24.144], [0.559, 2.803, 20.426], [2.267, 0.655, 24.564], [0.511, 8.112, 20.373], [4.019, 1.805, 24.144], [4.173, 7.668, 18.533], [5.891, 0.288, 19.252], [2.264, 5.908, 24.572], [0.516, 3.058, 22.565], [9.267, 8.348, 24.513], [5.672, 1.766, 20.557], [9.443, 5.179, 16.942], [2.332, 0.182, 19.28], [5.772, 0.654, 24.567], [3.941, 3.674, 18.621], [2.238, 4.163, 20.975], [2.725, 7.722, 16.081], [7.506, 2.869, 20.379], [7.501, 9.593, 18.973], [0.514, 5.583, 22.757], [4.015, 7.058, 24.142], [2.306, 7.177, 17.974], [9.268, 9.716, 23.035], [3.926, 3.106, 20.517], [7.699, 8.14, 20.34], [4.093, 0.34, 18.372], [9.301, 5.413, 19.107], [9.396, 6.871, 20.591], [9.265, 5.906, 24.574], [0.516, 1.801, 24.145], [5.768, 9.719, 23.039], [0.131, 7.019, 18.374], [5.767, 5.91, 24.571], [2.27, 6.954, 20.175], [7.722, 6.848, 18.674], [0.696, 1.239, 18.866], [7.519, 0.333, 22.746], [5.766, 3.096, 24.519], [9.268, 3.093, 24.527], [2.266, 9.722, 23.035], [2.264, 8.349, 24.507], [0.516, 8.309, 22.554], [7.518, 7.055, 24.144], [0.516, 0.336, 22.749], [9.266, 4.465, 23.052], [7.526, 3.056, 22.566], [5.763, 8.351, 24.513], [5.707, 4.273, 20.851], [4.018, 8.31, 22.555], [5.862, 6.976, 20.608], [0.308, 3.803, 16.754], [0.321, 3.995, 18.851], [2.441, 1.698, 20.602], [9.216, 0.829, 18.306], [9.647, 9.788, 17.149], [7.522, 8.305, 22.557], [4.016, 5.582, 22.758], [9.621, 2.222, 16.92], [4.02, 0.336, 22.751], [5.767, 4.47, 23.049], [2.269, 3.096, 24.519], [5.565, 9.492, 20.816], [9.274, 4.2, 20.909], [4.697, 4.794, 16.44], [0.515, 7.057, 24.141], [7.603, 4.234, 18.908], [4.08, 7.912, 20.534], [9.266, 0.65, 24.565], [9.414, 9.379, 20.839], [7.519, 5.582, 22.758], [2.264, 4.469, 23.048], [4.019, 3.058, 22.562], [3.06, 0.324, 11.948], [2.493, 2.915, 16.542], [2.801, 2.613, 10.416], [6.539, 2.95, 12.678], [7.277, 1.621, 18.551], [9.496, 7.808, 16.621], [5.169, 1.219, 12.829], [2.824, 9.02, 13.872], [2.154, 5.23, 17.323], [5.876, 5.581, 18.889], [5.368, 7.398, 15.277], [8.894, 5.715, 13.462], [1.463, 9.002, 18.611], [6.909, 3.016, 16.013], [2.766, 0.997, 15.57], [2.375, 9.456, 20.913]]}, "structure_after_r2SCAN": {"cell_angstrom": [10.5, 10.5, 30.0], "elements": "O O O O O Si Si O Si Si Si Si O O O O O O Si O O O Si O Si Si O Si Si O O O O O O Si O O O O Si O O O O Si Si Si O O O Si Si Si O O O O O O O Si O O O Si O O Si Si O O Hf Hf O Hf Hf O Hf O O O O O Hf O O O O Hf O O Hf Hf Hf Hf Hf O Hf O O Hf Hf O O O O O O O O Hf O O Hf O Hf O O O O O Hf O O Hf O O O O O Hf O O O O Hf O Hf O O O Hf O O O Rb O O Bi Bi O O Bi Rb Rb O Rb Bi O", "tags": "1110001010101101001111000100110001011100111010110101001111011100011100002121211222111211111221211111222121112222222222212111111221222111211212221111111111111111", "positions_angstrom": [[7.829, 0.065, 10.688], [1.288, 7.863, 9.669], [9.057, 8.932, 12.524], [3.056, 2.138, 5.548], [9.836, 2.84, 7.84], [6.588, 8.017, 8.797], [7.032, 3.45, 11.16], [6.633, 6.939, 7.593], [2.835, 8.243, 9.58], [5.746, 5.693, 7.105], [3.119, 5.547, 12.221], [9.728, 3.36, 6.286], [9.549, 1.041, 12.314], [4.843, 1.297, 14.624], [7.892, 8.933, 8.643], [0.415, 3.261, 12.113], [4.562, 0.267, 6.715], [6.863, 2.815, 7.781], [6.129, 6.32, 11.507], [1.871, 1.814, 13.823], [5.819, 2.857, 10.116], [7.051, 5.038, 11.002], [1.737, 2.535, 6.381], [1.404, 1.349, 7.458], [3.181, 6.99, 6.961], [0.858, 6.396, 10.169], [0.522, 5.616, 8.79], [4.098, 9.515, 7.582], [10.268, 8.501, 11.534], [6.321, 7.36, 10.228], [2.936, 9.624, 8.733], [5.341, 8.984, 8.471], [10.031, 4.957, 6.411], [8.566, 2.977, 10.777], [1.696, 6.51, 6.56], [9.921, 2.262, 11.322], [3.428, 8.359, 11.068], [0.798, 7.735, 14.769], [3.284, 7.019, 8.595], [5.412, 4.876, 8.466], [1.51, 3.31, 13.373], [0.315, 1.777, 10.004], [6.624, 6.883, 12.868], [1.871, 3.975, 7.15], [0.863, 4.204, 14.518], [6.883, 3.196, 6.186], [2.721, 9.426, 12.151], [3.959, 4.146, 16.838], [3.531, 8.483, 6.459], [2.782, 6.536, 13.438], [0.426, 2.668, 5.426], [2.381, 7.739, 14.479], [5.512, 3.273, 8.581], [0.095, 1.511, 8.413], [10.186, 6.866, 11.226], [9.992, 9.332, 10.192], [2.022, 5.645, 10.983], [1.145, 9.025, 12.13], [6.562, 4.777, 6.056], [2.867, 4.01, 12.731], [7.197, 0.096, 13.325], [8.747, 9.98, 9.46], [9.449, 0.382, 8.315], [4.343, 6.039, 6.381], [8.344, 2.953, 5.578], [8.37, 10.398, 12.272], [4.573, 5.709, 11.553], [9.835, 1.79, 20.007], [0.892, 5.282, 7.251], [4.426, 1.811, 6.339], [4.299, 2.592, 7.762], [5.72, 2.302, 5.491], [8.176, 1.843, 23.86], [1.2, 2.838, 20.155], [2.923, 0.7, 24.28], [1.102, 8.168, 20.127], [4.675, 1.85, 23.86], [4.756, 7.678, 18.252], [6.521, 0.329, 18.972], [2.92, 5.953, 24.288], [1.172, 3.103, 22.281], [9.923, 8.393, 24.229], [6.304, 1.782, 20.295], [9.987, 5.275, 16.753], [2.96, 0.22, 19.0], [6.427, 0.7, 24.283], [4.528, 3.639, 18.301], [2.897, 4.204, 20.678], [3.174, 7.746, 15.868], [8.132, 2.89, 20.115], [8.141, 9.633, 18.654], [1.17, 5.629, 22.473], [4.67, 7.103, 23.858], [2.862, 7.18, 17.77], [9.923, 9.761, 22.751], [4.552, 3.124, 20.229], [8.288, 8.212, 20.079], [4.726, 0.349, 18.096], [9.905, 5.466, 18.903], [9.992, 6.935, 20.373], [9.92, 5.951, 24.29], [1.172, 1.846, 23.861], [6.424, 9.764, 22.755], [0.71, 7.082, 18.148], [6.422, 5.956, 24.287], [2.876, 7.002, 19.942], [8.323, 6.899, 18.454], [1.321, 1.285, 18.602], [8.175, 0.378, 22.462], [6.422, 3.142, 24.235], [9.923, 3.138, 24.243], [2.922, 9.767, 22.751], [2.919, 8.394, 24.224], [1.172, 8.355, 22.271], [8.173, 7.1, 23.86], [1.172, 0.382, 22.465], [9.922, 4.51, 22.768], [8.182, 3.101, 22.282], [6.419, 8.396, 24.23], [6.332, 4.304, 20.552], [4.673, 8.355, 22.271], [6.465, 6.987, 20.332], [0.829, 3.876, 16.546], [0.933, 4.063, 18.614], [3.08, 1.726, 20.33], [9.836, 0.864, 18.059], [10.328, 9.854, 16.881], [8.177, 8.35, 22.273], [4.672, 5.628, 22.474], [10.194, 2.269, 16.677], [4.676, 0.381, 22.467], [6.422, 4.516, 22.765], [2.924, 3.141, 24.235], [6.266, 9.501, 20.521], [9.912, 4.236, 20.65], [5.192, 4.684, 16.015], [1.171, 7.102, 23.857], [8.227, 4.282, 18.674], [4.69, 7.952, 20.257], [9.921, 0.695, 24.281], [10.045, 9.455, 20.533], [8.174, 5.627, 22.474], [2.92, 4.514, 22.764], [4.674, 3.103, 22.278], [3.192, 0.371, 11.777], [2.923, 2.933, 16.29], [2.86, 2.57, 10.309], [6.635, 2.917, 12.612], [7.893, 1.669, 18.284], [9.942, 7.875, 16.475], [5.412, 1.089, 12.655], [3.065, 9.062, 13.715], [2.743, 5.254, 17.07], [6.5, 5.601, 18.646], [5.846, 7.466, 15.294], [9.067, 5.676, 13.536], [2.079, 9.043, 18.366], [7.289, 2.814, 15.677], [2.954, 0.982, 15.388], [3.054, 9.509, 20.631]]}, "run_times": ["melt and quench of 2 cells with the learned potential PET-MAD, 64 runs (160 atoms): 1,852 to 6,949 s each on 4 vCPUs (AMD EPYC, Intel Xeon).", "r²SCAN relaxation, 125 runs (160 atoms): 99 to 931 s each on 16 vCPUs (AMD EPYC, Intel Xeon).", "HSE06 single point, 3 runs (160 atoms): 389 to 431 s each on 16 vCPUs (AMD EPYC)."]}